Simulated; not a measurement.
{"formula": "PdCu5Zn2", "space_group": "Pbam", "property": "plasma frequency and Fermi velocity", "method": {"name": "r²SCAN", "program": "The DFT code and BoltzTraP2 26.3.1", "known_error": "In our tests on 28 metals, its plasma frequencies missed the measured ones by 13% in the median and were mostly too high, most of all in the magnets Fe and FeSn, at 1.7 and 2.6 times the measured."}, "notes": ["BoltzTraP2 interpolated the bands from 3213 irreducible k-points. The sums over the Fermi surface are at 300 K, without spin–orbit coupling. The plasma frequency is Drude's, unscreened. All electrons are taken to have one mean free path λ, which isn't calculated. Correlations that make electrons heavier are left out."], "values": {"plasma_frequency_eV": 6.19, "rms_fermi_velocity_1e5_m_per_s": 7.63, "resistivity_times_mean_free_path_1e-16_ohm_m2": 10.3, "lowest_plasma_frequency_eV": 5.76, "highest_plasma_frequency_eV": 6.68, "resistivity_times_mean_free_path_along_best_axis_1e-16_ohm_m2": 9.32, "resistivity_times_mean_free_path_along_worst_axis_1e-16_ohm_m2": 11.4}, "structure": {"cell": {"a": 5.204, "b": 10.377, "c": 3.663}, "sites": [["Pd", "2a", 0, 0, 0], ["Cu", "2c", 0, 0.5, 0], ["Cu", "4g", 0.009, 0.255, 0], ["Cu", "4h", 0.2395, 0.63, 0.5], ["Zn", "4h", 0.2454, 0.8747, 0.5]], "relaxed_in": "r²SCAN", "starting_structure": "a calculated one from the Alexandria database"}, "ground_state": {"method": "r²SCAN", "program": "dft", "energy_above_hull_meV_per_atom": 26, "magnetic_order": "none"}, "notes_on_the_results": {"notes": ["The plasma frequency is 6.68 eV along c, 6.08 along b and 5.76 along a, with a root mean square of 6.19. On their own k-mesh, these sums have 0.31 states per eV and atom at the Fermi level.", "The resistivity times λ is 9.32 × 10⁻¹⁶ Ω m² along c, 10.4 along b and 11.4 along a, with a harmonic mean of 10.3."]}, "run_times": {"this_property": ["r²SCAN single point with band energies, 15 runs (16 atoms, 216 k-points): from 13 s (bands at 80 k-points) to 66 s (bands at 535 k-points) on 16 vCPUs, summing to 9.2 min.", "BoltzTraP2, band interpolation and Boltzmann transport, 4 runs (16 atoms, 7 bands): from 8 s (80 irreducible k-points) to 15 s (1,190 irreducible k-points) on 4 vCPUs (AMD EPYC), summing to 42 s.", "BoltzTraP2, band interpolation and Boltzmann transport (16 atoms, 7 bands, 3,213 irreducible k-points): 30 s on 32 vCPUs (AMD EPYC).", "Together these used 2.8 vCPU-hours."]}}